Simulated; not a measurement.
{"formula": "Sr2CuSi2O7", "space_group": "P-42_1m", "property": "effective masses", "method": {"name": "r²SCAN without spin–orbit coupling or phonons, as the bare bands' conductivity masses, averaged over each edge's carriers at 300 K", "program": "The DFT code and BoltzTraP2 26.3.1"}, "notes": ["A carrier's mass is the harmonic mean over directions.", "The distance to the next band is the least at one k-point, among the states within 0.1 eV of the edge.", "The moments are held in their order, which a real crystal may have lost at 300 K. Another order, even of nearly the same energy, can halve or double a heavy mass.", "Values are capped at 50 mₑ. A heavier mass is only rough, and the interpolation's noise can make it far too light.", "The remaining notes are on the crystal's structure and ground state.", "r²SCAN can choose the wrong magnetic order, or give one to a crystal that really has none."], "caution": "Some of these results are doubtful; see the notes after them.", "structure": {"cell": {"a": 8.126, "c": 5.047}, "sites": [["Sr", "4e", 0.1662, 0.6662, 0.4918], ["Cu", "2a", 0, 0, 0], ["Si", "4e", 0.3637, 0.8637, 0.0364], ["O", "2c", 0, 0.5, 0.8488], ["O", "4e", 0.3651, 0.8651, 0.7194], ["O", "8f", 0.081, 0.1931, 0.8219]], "relaxed_in": "r²SCAN", "starting_structure": "a calculated one from the Materials Project"}, "values": {"electron_mass_mₑ": "over 50", "electron_masses_by_direction_mₑ": {"in the ab plane": "over 50", "along c": "over 50"}, "electron_density_of_states_mass_mₑ": 27, "effective_density_of_conduction_states_at_300_K_per_cm3": 3.5e+21, "conduction_bottom_at": "Γ", "distance_to_the_next_conduction_band_of_its_spin_eV": 2.46, "hole_mass_mₑ": 13, "hole_masses_by_direction_mₑ": {"in the ab plane": 8.8, "along c": "over 50"}, "hole_density_of_states_mass_mₑ": 18, "effective_density_of_valence_states_at_300_K_per_cm3": 1.8e+21, "valence_top_at": "R", "distance_to_the_next_valence_band_of_its_spin_eV": 0.0}, "ground_state": {"method": "r²SCAN", "program": "dft", "energy_above_hull_meV_per_atom": 37, "magnetic_order": "antiferromagnetic"}, "notes_on_the_results": {"notes": ["Electrons, whose edge lies at Γ: 150 mₑ in the ab plane and 110 along c, with a harmonic mean of 130. Their density-of-states mass, with all bands and valleys, is 26.9 mₑ. At the edge's own wavevector, the next band of its spin lies 2.46 eV higher. Among the states within 0.1 eV of the edge, that vertical distance is no smaller.", "Holes, whose edge lies at R: 8.81 mₑ in the ab plane and 280 along c, with a harmonic mean of 13.0. Their density-of-states mass, with all bands and valleys, is 17.5 mₑ. At the edge's own wavevector, the next band of its spin lies 0.18 eV lower. Among the states within 0.1 eV of the edge, that vertical distance falls to zero.", "The gap of these bands, 1.39 eV, is well under HSE06's, 3.95, but HSE06 can overstate the gaps of such compounds, so either may be the nearer.", "The remaining notes are on the crystal's structure and ground state.", "Without a U, the gap in r²SCAN of a compound with moments on an open d shell can be several times too narrow."], "on_the_method": {"known_error": "We have no test on magnets or on bands as narrow as its electrons' and holes', whose masses depend strongly on the functional, and whose real carriers often hop as small polarons."}}, "run_times": {"this_property": ["r²SCAN single point with band energies, 5 runs (24 atoms, 128 k-points, spin-polarised): from 45 s (bands at 30 k-points) to 3.0 min (bands at 320 k-points) on 16 vCPUs (AMD EPYC), summing to 9.1 min.", "BoltzTraP2, band interpolation and Boltzmann transport (24 atoms, 8 bands, 205 irreducible k-points): 5 s on 4 vCPUs (AMD EPYC).", "Together these used 2.4 vCPU-hours."]}}